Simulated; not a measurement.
{"material": "amorphous SiO₂/largely crystalline HfO₂ with an oxide layer of 75% Li and 25% Al", "family": "dipole layers between amorphous silica and largely crystalline hafnia", "design": {"dopant": "Al", "codopant": "Li", "share": 75}, "added_cations_1e14_per_cm2": {"Al": 1.81, "Li": 5.44}, "method": "Learned potentials made this structure. NEP89 quenched the two films, and PET-MAD relaxed them, and then, with every mass set to 25 u, melted the middle of the stack at 5000 K, held it at 3200 K for 4.5 ps, cooled it to 1400 K in 9 ps and then to 100 K, and relaxed it. r²SCAN at 500 eV (PAW, Γ point, dipole correction) then relaxed it for up to 12 steps, towards 0.12 eV/Å. Atoms tagged 0 stayed where the potentials put them, and those tagged 2 moved as one body. The undoped stacks' and crystalline oxides' values were calculated beforehand in the DFT code, with the same PAW files. A threshold shift is the vacuum step of a blank, which is the same stack with a layer of HfO₂, less this stack's.", "check_against_measurements": "This method missed its check: for six elements, differences between mean shifts were 0.32 V off, where 0.25 was allowed and predicting no change gives 0.44. That supports a large change's direction, and not its size. The other quantities are unchecked. Measured with Al alone, in other stacks: +40 mV for each 10¹⁴/cm² (Suarez-Segovia et al., IEEE Electron Device Letters), and +0.12 V for 0.56 nm of its oxide (Zheng et al., IEEE Transactions on Electron Devices, 2022). No measured shift was compared for Li.", "limits": "There is no silicon channel, gate metal or fixed charge, and the layer was put at the interface by hand. The potentials have no explicit long-range electrostatics. PET-MAD's energies favour large dipoles more than r²SCAN's do, so it probably exaggerates differences between layers. The slab's free faces can set its gap. The melt's height is fixed by an assumed volume for each oxide, which the added thickness mostly repeats.", "note": "This is one small glass. Its step scatters from glass to glass by 0.6 to 1.2 V, depending on the layer, so only the mean of many is a prediction. A state's shares are as the DFT code divides it among the atoms, and another division would give other shares.", "zero_of_the_shifts": "The blank only adds HfO₂ to HfO₂, which should shift nothing, yet its vacuum step lies 0.26 ± 0.05 V from that of the stack with no layer, for an unknown cause. So the zero of these shifts is unsure by about that much, and those from the blank were mostly more negative than the measured ones.", "threshold_shift_of_all_cells_V": {"mean": -0.633, "standard_error": 0.081, "cells": 126, "mean_from_the_stack_with_no_layer": -0.372}, "r2SCAN": {"vacuum_step_hafnia_less_silica_eV": -2.275, "slab_gap_eV": 3.062, "highest_filled_state_shares": {"O": 0.93, "Si": 0.03, "Hf": 0.0, "Li": 0.04, "Al": 0.0}, "lowest_empty_state_shares": {"O": 0.39, "Si": 0.0, "Hf": 0.61, "Li": 0.0, "Al": 0.0}, "threshold_shift_V": 0.75, "largest_force_left_eV_per_angstrom": 0.119, "dopants": {"Al": {"effective_coordination_number": 4.74, "oxygen_bond_angstrom": 1.841, "share_of_its_oxygens_on_Si": 0.8, "share_of_its_oxygens_on_Hf": 0.5}, "Li": {"effective_coordination_number": 3.21, "oxygen_bond_angstrom": 1.989, "share_of_its_oxygens_on_Si": 0.84, "share_of_its_oxygens_on_Hf": 0.47}}, "Si_O_Si_bridges": 36, "oxygens_on_one_Si": 25, "O_O_bonds": 0}, "structure_from_the_learned_potentials": {"cell_angstrom": [10.5, 10.5, 28.0], "elements": "O Si Si O O O Si O O O O Si O Si Si O Si Si O O O Si Si O O O O O O O O O Si O O O Si Si O O O Si O O O O Si O Si O Si O O O O Si O O Si Si O O Si Si O O Si O Si O O O Hf O O Hf O O Hf O O O Hf Hf Hf O O Hf O O Hf O O Hf O O O Hf O O O O O O Hf Hf O O O O O O O O O O O Hf Hf O O O O O O Hf Hf O O Hf O O Hf Hf Hf O O O O Hf O Hf Hf Hf O Li Al Al O O O Li O Li Li O Li Li", "tags": "11011110011110101111101110110111100101000000001100000110011111001001000012212211222112212211122211111112211121121222122111212212221122222111122111111111111111", "positions_angstrom": [[9.908, 1.238, 10.707], [1.654, 7.921, 9.442], [0.545, 3.571, 8.951], [8.886, 4.436, 15.126], [10.192, 4.349, 10.085], [7.396, 6.492, 14.741], [2.05, 2.159, 18.137], [4.433, 6.752, 5.364], [5.133, 9.379, 5.86], [8.582, 8.77, 11.55], [4.844, 5.482, 9.604], [8.782, 4.912, 10.759], [9.446, 0.039, 16.517], [8.955, 9.348, 7.001], [5.17, 2.599, 14.031], [5.259, 4.156, 5.42], [9.757, 7.601, 11.598], [9.284, 0.162, 14.92], [1.033, 2.427, 12.495], [7.618, 0.847, 12.139], [8.728, 6.381, 9.805], [8.358, 6.497, 8.255], [3.152, 10.056, 10.974], [8.459, 3.654, 11.918], [2.674, 2.141, 16.561], [4.256, 7.725, 7.802], [0.256, 7.909, 10.274], [9.247, 6.07, 12.007], [6.817, 6.023, 8.178], [8.77, 2.666, 17.13], [8.77, 1.738, 14.652], [8.342, 9.476, 14.416], [5.739, 0.46, 9.611], [9.848, 2.943, 7.977], [9.446, 10.3, 8.215], [5.799, 2.972, 12.622], [4.066, 5.213, 5.798], [0.888, 1.695, 11.033], [5.896, 3.523, 7.831], [5.955, 1.586, 5.905], [10.474, 4.151, 5.688], [6.244, 3.152, 6.285], [1.408, 8.662, 8.038], [2.59, 8.597, 5.797], [10.284, 9.016, 6.076], [8.441, 7.936, 7.575], [8.137, 5.678, 15.929], [1.773, 0.329, 11.269], [6.064, 0.06, 6.519], [7.864, 3.404, 6.098], [1.165, 8.214, 6.505], [2.559, 4.74, 5.351], [1.379, 4.453, 7.854], [6.552, 1.804, 9.914], [3.462, 9.405, 12.456], [1.242, 4.994, 6.302], [0.971, 6.608, 6.334], [2.408, 6.494, 9.293], [9.363, 2.937, 15.631], [7.3, 9.796, 11.8], [4.283, 0.516, 10.396], [7.235, 4.318, 10.058], [9.262, 3.897, 6.763], [3.867, 6.323, 8.591], [6.507, 9.718, 10.358], [5.434, 0.229, 8.019], [4.122, 8.143, 6.204], [2.836, 8.781, 10.105], [6.134, 4.733, 8.892], [9.126, 5.378, 7.404], [7.634, 10.082, 6.362], [3.843, 5.244, 7.398], [3.802, 0.368, 16.286], [5.655, 7.727, 20.832], [5.653, 10.45, 20.639], [1.819, 2.118, 14.306], [9.154, 7.727, 20.831], [7.406, 5.241, 22.594], [1.6, 9.185, 13.677], [5.214, 3.846, 18.091], [9.157, 10.45, 20.639], [0.404, 2.8, 22.644], [9.154, 3.948, 22.22], [9.179, 7.61, 18.471], [6.739, 8.401, 14.995], [3.903, 5.241, 22.594], [9.152, 2.476, 20.831], [3.504, 7.571, 16.416], [3.903, 8.049, 22.646], [7.404, 2.799, 22.649], [9.272, 0.374, 18.395], [0.041, 9.173, 18.705], [2.235, 7.888, 14.898], [9.156, 9.197, 22.222], [0.405, 8.049, 22.645], [0.405, 10.492, 22.596], [7.268, 4.888, 17.048], [2.132, 5.653, 18.44], [7.447, 6.633, 19.041], [6.79, 9.308, 16.662], [5.408, 6.907, 16.68], [7.993, 9.253, 18.758], [2.138, 7.701, 17.91], [0.403, 5.242, 22.594], [2.155, 3.947, 22.22], [5.755, 5.755, 18.289], [3.249, 1.254, 18.822], [5.196, 0.982, 14.32], [7.404, 10.49, 22.596], [3.947, 6.336, 19.065], [5.506, 1.088, 17.166], [9.156, 5.201, 20.636], [4.213, 9.341, 17.847], [2.155, 10.45, 20.639], [5.655, 5.201, 20.638], [5.655, 2.476, 20.833], [7.397, 1.26, 18.882], [5.655, 3.948, 22.221], [7.404, 6.612, 21.12], [3.585, 3.08, 14.191], [0.447, 2.929, 15.47], [0.224, 6.285, 19.004], [2.155, 2.475, 20.831], [0.254, 0.163, 14.198], [3.904, 2.8, 22.647], [3.904, 1.361, 21.122], [6.596, 2.812, 17.196], [7.405, 8.049, 22.648], [2.153, 5.201, 20.637], [2.155, 9.197, 22.221], [2.806, 0.354, 14.389], [2.024, 10.136, 16.784], [0.403, 6.611, 21.12], [5.655, 9.197, 22.222], [0.403, 1.361, 21.121], [2.154, 7.727, 20.829], [3.904, 10.491, 22.597], [5.916, 3.196, 15.361], [0.292, 8.074, 12.758], [2.039, 9.576, 18.614], [4.655, 9.023, 15.09], [7.403, 1.361, 21.122], [3.904, 6.612, 21.12], [6.133, 10.04, 18.35], [2.959, 5.608, 16.626], [9.81, 9.903, 9.938], [4.695, 9.977, 13.585], [7.053, 2.54, 11.462], [0.665, 1.298, 18.755], [9.084, 6.753, 16.692], [1.58, 3.691, 18.362], [8.37, 5.014, 13.347], [6.219, 9.196, 12.964], [9.275, 1.874, 12.476], [3.728, 3.933, 16.105], [1.49, 2.524, 9.743], [9.026, 1.411, 8.936], [9.834, 4.355, 19.017]]}, "structure_after_r2SCAN": {"cell_angstrom": [10.5, 10.5, 28.0], "elements": "O Si Si O O O Si O O O O Si O Si Si O Si Si O O O Si Si O O O O O O O O O Si O O O Si Si O O O Si O O O O Si O Si O Si O O O O Si O O Si Si O O Si Si O O Si O Si O O O Hf O O Hf O O Hf O O O Hf Hf Hf O O Hf O O Hf O O Hf O O O Hf O O O O O O Hf Hf O O O O O O O O O O O Hf Hf O O O O O O Hf Hf O O Hf O O Hf Hf Hf O O O O Hf O Hf Hf Hf O Li Al Al O O O Li O Li Li O Li Li", "tags": "11011110011110101111101110110111100101000000001100000110011111001001000012212211222112212211122211111112211121121222122111212212221122222111122111111111111111", "positions_angstrom": [[10.078, 1.246, 10.747], [1.735, 8.008, 9.457], [0.545, 3.571, 8.951], [9.376, 4.756, 14.975], [10.274, 4.419, 10.074], [7.924, 6.862, 14.636], [2.581, 2.484, 18.063], [4.433, 6.752, 5.364], [5.133, 9.379, 5.86], [8.778, 8.958, 11.598], [4.846, 5.482, 9.604], [8.932, 5.067, 10.774], [9.892, 0.357, 16.471], [8.955, 9.348, 7.001], [5.436, 2.856, 13.915], [5.259, 4.156, 5.42], [9.959, 7.804, 11.709], [9.679, 0.458, 14.882], [1.219, 2.598, 12.438], [7.763, 1.076, 12.044], [8.738, 6.42, 9.798], [8.358, 6.497, 8.255], [3.346, 10.139, 10.972], [8.583, 3.865, 11.915], [3.147, 2.424, 16.483], [4.256, 7.725, 7.802], [0.366, 8.042, 10.331], [9.459, 6.254, 11.988], [6.817, 6.023, 8.178], [9.185, 3.037, 16.998], [9.192, 2.037, 14.562], [8.698, 9.82, 14.362], [5.888, 0.514, 9.566], [9.848, 2.943, 7.977], [9.446, 10.3, 8.215], [5.963, 3.165, 12.459], [4.066, 5.213, 5.798], [1.048, 1.751, 11.045], [5.896, 3.523, 7.831], [5.955, 1.586, 5.905], [10.474, 4.151, 5.688], [6.244, 3.152, 6.285], [1.408, 8.662, 8.038], [2.59, 8.597, 5.797], [10.284, 9.016, 6.076], [8.441, 7.936, 7.575], [8.688, 6.031, 15.79], [2.01, 0.445, 11.397], [6.064, 0.06, 6.519], [7.864, 3.404, 6.098], [1.165, 8.214, 6.505], [2.559, 4.74, 5.351], [1.379, 4.453, 7.854], [6.758, 1.836, 9.772], [3.758, 9.464, 12.414], [1.242, 4.994, 6.302], [0.971, 6.608, 6.334], [2.448, 6.559, 9.349], [9.812, 3.256, 15.516], [7.496, 10.008, 11.776], [4.464, 0.618, 10.403], [7.251, 4.318, 10.056], [9.262, 3.897, 6.763], [3.867, 6.323, 8.591], [6.688, 9.81, 10.346], [5.434, 0.229, 8.019], [4.122, 8.143, 6.204], [2.912, 8.928, 10.061], [6.134, 4.733, 8.892], [9.126, 5.378, 7.404], [7.634, 10.082, 6.362], [3.843, 5.244, 7.398], [4.334, 0.699, 16.245], [6.244, 8.059, 20.77], [6.242, 10.782, 20.576], [2.122, 2.259, 14.174], [9.743, 8.058, 20.768], [7.995, 5.572, 22.531], [1.933, 9.36, 13.64], [5.824, 4.18, 18.094], [9.746, 10.782, 20.577], [0.992, 3.132, 22.581], [9.743, 4.28, 22.158], [9.749, 7.915, 18.382], [7.108, 8.711, 14.963], [4.492, 5.573, 22.531], [9.741, 2.808, 20.768], [3.965, 7.895, 16.349], [4.492, 8.381, 22.583], [7.993, 3.131, 22.586], [9.813, 0.663, 18.363], [0.599, 9.48, 18.634], [2.651, 8.118, 14.856], [9.744, 9.529, 22.16], [0.994, 8.381, 22.583], [0.994, 10.823, 22.534], [7.736, 5.261, 16.852], [2.708, 5.97, 18.391], [8.028, 6.924, 18.96], [7.263, 9.622, 16.618], [5.911, 7.268, 16.56], [8.544, 9.546, 18.693], [2.685, 8.01, 17.893], [0.992, 5.573, 22.531], [2.744, 4.279, 22.158], [6.323, 6.103, 18.178], [3.799, 1.609, 18.743], [5.541, 1.259, 14.304], [7.993, 10.822, 22.533], [4.531, 6.661, 18.997], [6.057, 1.428, 17.094], [9.745, 5.532, 20.574], [4.749, 9.711, 17.872], [2.744, 10.782, 20.576], [6.244, 5.533, 20.575], [6.244, 2.808, 20.771], [7.979, 1.56, 18.858], [6.244, 4.279, 22.158], [7.993, 6.944, 21.058], [3.84, 3.281, 14.044], [0.895, 3.178, 15.413], [0.793, 6.604, 18.941], [2.744, 2.807, 20.768], [0.674, 0.406, 14.204], [4.493, 3.132, 22.584], [4.493, 1.692, 21.059], [7.049, 3.187, 16.991], [7.994, 8.381, 22.585], [2.742, 5.533, 20.575], [2.743, 9.529, 22.159], [3.229, 0.536, 14.254], [2.572, 10.397, 16.72], [0.992, 6.943, 21.057], [6.244, 9.529, 22.16], [0.992, 1.693, 21.058], [2.743, 8.059, 20.767], [4.493, 10.823, 22.534], [6.166, 3.56, 15.216], [0.521, 8.261, 12.841], [2.609, 9.895, 18.567], [5.038, 9.358, 15.122], [7.992, 1.693, 21.06], [4.493, 6.944, 21.057], [6.684, 10.396, 18.306], [3.489, 5.918, 16.57], [9.903, 9.924, 9.918], [4.906, 10.25, 13.57], [7.19, 2.763, 11.27], [1.218, 1.616, 18.693], [9.66, 7.041, 16.604], [2.114, 4.012, 18.31], [8.553, 5.237, 13.303], [6.466, 9.457, 12.984], [9.366, 2.1, 12.44], [4.014, 4.246, 15.826], [1.558, 2.553, 9.705], [9.003, 1.408, 8.941], [10.437, 4.709, 18.944]]}, "run_times": ["melt and quench of 2 cells with the learned potential PET-MAD, 64 runs (158 atoms): 1,994 to 8,509 s each on 4 vCPUs (AMD EPYC, Intel Xeon).", "r²SCAN relaxation, 126 runs (158 atoms): 89 to 1,089 s each on 16 vCPUs (AMD EPYC, Intel Xeon).", "HSE06 single point, 4 runs (158 atoms): 384 to 628 s each on 16 vCPUs (AMD EPYC, Intel Xeon)."]}